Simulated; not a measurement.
{"formula": "KLuW2O8", "space_group": "C2/c", "property": "the phonon spectrum, its stability, and the vibrational entropy and zero-point energy", "method": {"name": "harmonic phonons, starting from the crystal as relaxed in r²SCAN", "program": "dft", "settings": {"functional": "PBEsol"}, "run_in": "PBEsol", "as_run": ["The crystal was first relaxed again in that method, from 12.85 to 12.76 Å³ per atom.", "The LO–TO splitting is from Born charges and ε∞ found by perturbation theory with PBEsol."], "by_quantity": ["highest phonon at Γ without LO–TO splitting: PBEsol, harmonic, on the crystal relaxed again in that"], "in_general": "Force constants come from frozen waves, after relaxing the crystal again if the functional is another, and the LO–TO splitting from Born charges. Anharmonicity is left out, so a structure that heat keeps stable can have imaginary modes. Soft modes depend strongly on the cell, and therefore on the functional. Nine in ten simple crystals' entropies lie within 6% of measured ones (76 tests; CRC Handbook; Robie and Hemingway, 1995). The DFT code gives the forces and Born charges. Our own scripts find the force constants and frequencies at the calculated wavevectors. phonopy interpolates between them, and the scripts sum over its modes."}, "notes": ["Harmonic phonons with PBEsol, by frozen waves at 6 distinct wavevectors, interpolated by phonopy from a superlattice that is at least 14 Å across. The crystal was first relaxed again in that method, from 12.85 to 12.76 Å³ per atom. The LO–TO splitting is from Born charges and ε∞ found by perturbation theory with PBEsol.", "Dispersion: every mode's frequency in cm⁻¹ along three lines from Γ, in the reciprocal axes of the conventional cell, up to the wave that doubles the primitive cell. A point with * is interpolated. At ζ = 0 the modes have the field of a long wave along that line."], "caution": "Some of these results are doubtful; see the notes after them.", "values": {"has_no_imaginary_phonon_by_PBEsol": false, "lowest_optical_phonon_at_Γ_(negative_if_imaginary)_by_PBEsol_in_cm⁻¹": 58, "highest_phonon_at_Γ_without_the_LO_shift_by_PBEsol_in_cm⁻¹": 921, "lowest_phonon_among_the_waves_that_double_the_cell_(negative_if_imaginary)_by_PBEsol_in_cm⁻¹": -23, "most_imaginary_phonon_(negative_or_0_if_there_is_none)_by_PBEsol_in_cm⁻¹": -23, "top_of_the_phonon_spectrum_by_PBEsol_in_cm⁻¹": 929, "mean_phonon_frequency_by_PBEsol_in_cm⁻¹": null, "ratio_of_the_lowest_phonon_gap's_upper_edge_to_its_lower_(1_if_there_is_no_gap)_by_PBEsol": null, "zero-point_energy_by_PBEsol_in_meV_per_atom": null, "vibrational_entropy_at_298_K_by_PBEsol_in_J/(K·mol_of_atoms)": null, "harmonic_heat_capacity_at_298_K_by_PBEsol_in_J/(K·mol_of_atoms)": null}, "structure": {"cell": {"a": 10.631, "b": 10.242, "c": 7.49, "beta": 130.85}, "sites": [["K", "4e", 0, 0.201, 0.25], ["Lu", "4e", 0, 0.773, 0.25], ["W", "8f", 0.1978, 0.4994, 0.2353], ["O", "8f", 0.0219, 0.3903, 0.967], ["O", "8f", 0.1258, 0.0849, 0.6893], ["O", "8f", 0.1919, 0.4238, 0.4447], ["O", "8f", 0.2202, 0.1573, 0.1209]], "relaxed_in": "r²SCAN", "starting_structure": "a measured one from the Crystallography Open Database"}, "notes_on_the_results": {"notes": ["Structure in PBEsol: {\"group\": \"C2/c\", \"cell\": {\"a\": 10.627, \"b\": 10.245, \"c\": 7.441, \"beta\": 130.89}, \"sites\": [[\"K\", \"4e\", 0, 0.2034, 0.25], [\"Lu\", \"4e\", 0, 0.7727, 0.25], [\"W\", \"8f\", 0.1982, 0.5003, 0.2341], [\"O\", \"8f\", 0.0207, 0.3898, 0.9668], [\"O\", \"8f\", 0.1262, 0.0873, 0.6885], [\"O\", \"8f\", 0.1923, 0.4258, 0.4476], [\"O\", \"8f\", 0.2181, 0.1577, 0.119]]} Neighbours: K has 12 O at 2.76 to 3.42 Å [2 more O at 3.82 Å]. Lu has 8 O (6 at 2.21 to 2.26 and 2 at 2.74 Å). W has 6 O at 1.79 to 2.22 Å [WO₆ octahedron, uneven bonds, angles 73 to 105°]. O1 has 2 W at 1.97 and 2.09 Å, 1 Lu at 2.23 Å and 1 K at 2.96 Å. O2 has 1 W at 1.79 Å, 1 Lu at 2.21 Å and 2 K at 2.85 and 3.42 Å. O3 has 2 W at 1.80 and 2.22 Å (135° apart) and 2 K at 2.76 and 2.81 Å. O4 has 1 W at 1.82 Å, 2 Lu at 2.26 and 2.74 Å and 1 K at 3.08 Å. The shortest W–W distance is 3.27 Å, Lu–W 3.54 Å, K–W 3.64 Å and K–Lu 3.73 Å.", "Stability: there are imaginary modes at 1 of the 6 wavevectors that were calculated. The lowest mode is 23i cm⁻¹ at the zone-boundary point q = (1, 0, 0) ≡ (0, 1, 0). It has 44% of its kinetic energy on W, 37% on Lu and 18% on O, and moves the atoms mostly along a. O moves furthest. So the crystal would distort at 0 K, unless zero-point motion prevents it. Heat can make such a structure stable, which harmonic phonons can't show. Here q is in the reciprocal axes of the conventional cell. After ≡ comes the shortest equivalent wavevector.", "At Γ the optical modes are at 58, 84, 94, 99, 101, 105, 109, 109, 109, 115, 122, 127, 133, 141, 146, 149, 158, 162, 171, 174, 185, 198, 203, 213, 216, 229, 230, 253, 255, 277, 277, 283, 283, 295, 298, 306, 318, 330, 332, 340, 354, 366, 371, 382, 391, 405, 425, 426, 426, 442, 456, 516, 519, 590, 603, 657, 663, 703, 722, 750, 762, 768, 768, 794, 824, 864, 895, 908 and 921 cm⁻¹. That is without the field of a longitudinal wave, with which the highest is 924 cm⁻¹. The whole spectrum's top is 929 cm⁻¹.", "On the zone's boundary, where a wave doubles the cell, the lowest mode at each point is 23i cm⁻¹ at q = (1, 0, 0) ≡ (0, 1, 0), 37 cm⁻¹ at q = (1/2, 1/2, 1/2), 49 cm⁻¹ at q = (1/2, 1/2, 0), 62 cm⁻¹ at q = (1, 0, 1/2) and 73 cm⁻¹ at q = (0, 0, 1/2).", "The following don't count as values, since they need every mode to be real. With every imaginary mode taken as a real one of the same size, the sums over the zone give a mean frequency of 359 cm⁻¹, a zero-point energy of 66.8 meV per atom, and at 298 K an entropy of 21.7 and a heat capacity of 19.0 J/(K·mol of atoms). The lowest gap in the spectrum runs from 496 to 515 cm⁻¹.", "Along (ζ, 0, 0), ζ = 0: 0 (×3), 58, 84, 94, 99, 101, 106, 109, 109, 113, 115, 122, 127, 141, 146, 149, 156, 158, 162, 171, 174, 185, 198, 203, 213, 216, 229, 230, 255, 255, 277, 277, 283, 283, 295, 298, 306, 318, 330, 332, 344, 366, 371, 375, 382, 391, 405, 425, 426, 442, 446, 456, 516, 519, 603, 657, 663, 682, 710, 722, 750, 762, 768, 779, 794, 824, 895, 908, 912, 921; ζ = 1/2*: 43, 44, 62, 83, 84, 93, 93, 98, 105, 111, 113, 115, 120, 128, 133, 139, 146, 150, 152, 156, 163, 173, 175, 189, 193, 197, 203, 217, 230, 237, 246, 252, 264, 285, 286, 291, 297, 299, 308, 314, 319, 320, 345, 370, 372, 377, 392, 399, 407, 418, 426, 435, 443, 451, 518, 522, 604, 645, 655, 685, 712, 715, 744, 749, 774, 778, 798, 850, 884, 910, 914, 926; ζ = 1: 23i, 56, 68, 70, 93, 94, 97, 102, 111, 112, 115, 126, 127, 133, 137, 140, 143, 147, 157 (×2), 164, 172, 180, 182, 188, 191, 199, 211, 230, 232, 252, 255, 257, 293, 294, 294, 301, 306, 308, 313, 322, 339, 341, 357, 374, 380, 386, 386, 404, 418, 428, 428, 440, 451, 515, 521, 594, 614, 650, 690, 708, 714, 728, 754, 770, 788, 797, 869, 877, 915, 922, 923.", "Along (0, ζ, 0), ζ = 0: 0 (×3), 58, 84, 94, 99, 101, 105, 109, 109, 109, 115, 122, 127, 133, 141, 146, 158, 162, 165, 171, 185, 187, 203, 213, 213, 216, 230, 230, 253, 255, 277, 283, 283 (×2), 295, 298, 306, 321, 330, 332, 340, 354, 366, 371, 383, 391, 405, 425, 426, 426, 442, 496, 516, 519, 590, 645, 657, 663, 703, 722, 750, 768, 768, 785, 794, 864, 870, 895, 921, 924; ζ = 1/2*: 7i, 43, 66, 68, 80, 92, 95, 101, 103, 108, 118, 120, 121, 124, 130, 134, 142, 145, 159, 163, 166, 167, 177, 189, 195, 201, 211, 211, 226, 240, 244, 252, 272, 283, 287, 293, 299, 302, 304, 322, 327, 334, 342, 355, 372, 373, 383, 387, 403, 422, 427, 433, 436, 471, 517, 519, 600, 612, 655, 683, 706, 718, 750, 761, 763, 787, 795, 867, 874, 904, 921, 925; ζ = 1: 23i, 56, 68, 70, 93, 94, 97, 102, 111, 112, 115, 126, 127, 133, 137, 140, 143, 147, 157 (×2), 164, 172, 180, 182, 188, 191, 199, 211, 230, 232, 252, 255, 257, 293, 294, 294, 301, 306, 308, 313, 322, 339, 341, 357, 374, 380, 386, 386, 404, 418, 428, 428, 440, 451, 515, 521, 594, 614, 650, 690, 708, 714, 728, 754, 770, 788, 797, 869, 877, 915, 922, 923.", "Along (0, 0, ζ), ζ = 0: 0 (×3), 58, 84, 94, 99, 101, 106, 109, 109, 109, 115, 122, 127, 139, 141, 146, 149, 162, 162, 171, 174, 188, 198, 203, 213, 216, 229, 230, 255, 275, 277, 277, 283, 283, 295, 299, 306, 318, 330, 332, 341, 366, 371, 382, 391, 399, 405, 425, 426, 432, 442, 456, 516, 519, 603, 643, 657, 663, 722, 750, 750, 762, 768, 794, 803, 824, 887, 895, 908, 921; ζ = 1/4*: 41, 44, 63, 71, 80, 94, 98, 99, 103, 107, 110, 112, 113, 121, 132, 136, 139, 144, 153, 159, 161, 171, 176, 186, 189, 210, 211, 218, 225, 234, 244, 258, 272, 272, 281, 284, 293, 298, 310, 317, 324, 339, 344, 362, 378, 389, 394, 401, 408, 419, 423, 427, 443, 452, 518, 519, 608, 636, 664, 669, 729, 739, 754, 769, 771, 791, 812, 826, 887, 900, 902, 919; ζ = 1/2: 73 (×2), 78 (×2), 85 (×2), 99 (×2), 106 (×2), 117 (×2), 124 (×2), 135 (×2), 140 (×2), 144 (×2), 168 (×2), 172 (×2), 202 (×2), 217 (×2), 230 (×2), 235 (×2), 267 (×2), 279 (×2), 298 (×2), 313 (×2), 330 (×2), 355 (×2), 391 (×2), 403 (×2), 411 (×2), 418 (×2), 447 (×2), 519 (×2), 622 (×2), 675 (×2), 734 (×2), 759 (×2), 783 (×2), 826 (×2), 892 (×2), 910 (×2)."], "on_the_method": {"caveats": ["Stability: there are imaginary modes at 1 of the 6 wavevectors that were calculated.", "The following don't count as values, since they need every mode to be real. With every imaginary mode taken as a real one of the same size, the sums over the zone give a mean frequency of 359 cm⁻¹, a zero-point energy of 66.8 meV per atom, and at 298 K an entropy of 21.7 and a heat capacity of 19.0 J/(K·mol of atoms)."]}}, "run_times": {"this_calculation": ["PBEsol single point, 41 runs (24 atoms): from 6 s (3×3×3 k-mesh) to 26 s (4×4×4 k-mesh) on 4 vCPUs (AMD EPYC), summing to 16 min.", "PBEsol single point, 129 runs (48 atoms, 32 k-points): 14 to 87 s each on 16 vCPUs, summing to 46 min.", "PBEsol relaxation (24 atoms, 3×3×3 k-mesh, 7 steps): 12 s on 4 vCPUs (AMD EPYC).", "PBEsol single point with band energies (24 atoms, 3×3×3 k-mesh, bands at 77 k-points): 8 s on 16 vCPUs (AMD EPYC).", "PBEsol single point with band energies, 2 runs (24 atoms, 3×3×3 k-mesh): 9 s (bands at 24 k-points) and 12 s (bands at 40 k-points) on 4 vCPUs (AMD EPYC).", "PBEsol DFPT permittivity and Born charges with their ground state (24 atoms, 3×3×3 k-mesh, further k-points of its own for the field's response): 12 s on 16 vCPUs (AMD EPYC).", "phonopy, phonon spectrum and thermal properties from given force constants (24 atoms): 11 s on 4 vCPUs (AMD EPYC).", "phonopy, phonon dispersion from given force constants (24 atoms): 2 s on 4 vCPUs (AMD EPYC).", "Together these used 14 vCPU-hours."]}}